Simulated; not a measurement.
{"formula": "C4H8AgBF4S2", "space_group": "P-1", "property": "refractive index and optical absorption", "method": {"name": "r²SCAN+rVV10 by independent particles, moved to HSE06's gap, without excitons, local fields, phonons or spin–orbit coupling", "program": "dft", "known_error": "In our tests on 54 crystals with direct gaps over 1.2 eV, it missed the refractive index measured below the gap by 3% on average, while Abbe numbers were about a quarter too high, and absorption near the edge was often only half the measured."}, "notes": ["Local fields would lower the index and the absorption most for light polarised perpendicular to its chains.", "Coordinates of k are in the reciprocal axes of the conventional cell.", "The remaining notes are on the crystal's structure and ground state.", "r²SCAN+rVV10 puts Cu's and Ag's filled d levels too high, so such a compound's gap is typically 0.6 to 1.1 eV too narrow, and can close."], "structure": {"cell": {"a": 6.297, "b": 7.712, "c": 9.024, "alpha": 83.52, "beta": 81.88, "gamma": 84.73}, "sites": [["Ag", "2i", 0.1927, 0.0895, 0.9986], ["B", "2i", 0.4692, 0.2387, 0.3005], ["C", "2i", 0.0317, 0.8123, 0.3686], ["C", "2i", 0.066, 0.3431, 0.6771], ["C", "2i", 0.2491, 0.6428, 0.0746], ["C", "2i", 0.274, 0.8091, 0.3281], ["H", "2i", 0.004, 0.191, 0.5087], ["H", "2i", 0.0083, 0.5324, 0.3694], ["H", "2i", 0.0473, 0.0653, 0.6783], ["H", "2i", 0.2385, 0.3397, 0.6401], ["H", "2i", 0.2843, 0.6429, 0.9529], ["H", "2i", 0.3226, 0.5247, 0.131], ["H", "2i", 0.3404, 0.9165, 0.3701], ["H", "2i", 0.3542, 0.6869, 0.3735], ["S", "2i", 0.0384, 0.3589, 0.8781], ["S", "2i", 0.364, 0.8285, 0.1269], ["F", "2i", 0.2837, 0.2562, 0.2255], ["F", "2i", 0.3787, 0.8823, 0.7697], ["F", "2i", 0.4123, 0.1799, 0.4501], ["F", "2i", 0.4443, 0.5981, 0.7131]], "relaxed_in": "r²SCAN+rVV10", "starting_structure": "a measured one from the Crystallography Open Database"}, "values": {"refractive_index_at_long_wavelengths": 1.72, "electronic_permittivity": 2.94, "refractive_index_at_589_nm": 1.75, "refractive_index_at_589_nm_by_polarisation": {"at 44° from b": 1.71, "at 44° from c": 1.75, "at 29° from a": 1.78}, "birefringence_at_long_wavelengths": 0.061, "birefringence_at_589_nm": 0.075, "abbe_number": 32, "onset_of_direct_absorption_at_1_per_μm_eV": 4.06, "onset_above_band_gap_eV": 0.01, "onset_of_direct_absorption_at_10_per_μm_eV": 5.04, "direct_absorption_at_589_nm_per_μm": 0, "efficiency_of_an_ideal_solar_cell_0.5_μm_thick_by_direct_absorption_percent": 0.0}, "ground_state": {"method": "r²SCAN+rVV10", "program": "dft", "energy_above_hull_meV_per_atom": 27, "magnetic_order": "none"}, "notes_on_the_results": {"notes": ["Every transition is moved up by 0.91 eV, which makes the least direct gap 4.06 eV, as in HSE06. That is also its band gap, to within 0.02 eV.", "The transition across r²SCAN+rVV10's least direct gap, at the zone-boundary point k = (0.5, 0, 0), is weak: its Kane energy 2|p|²/m is 0.33 eV, as a mean over polarisations. The first transition at that point whose mean Kane energy is 1 eV or more lies 1.52 eV higher.", "Some polarisation reaches 1 per μm at 4.06 eV, and at 5.49 eV all of them do, a spread of 1.43 eV. The first polarisation lies at 22° from a and the last at 19° from c, 64° apart.", "Up to 11 eV, the mean ε₂, smoothed by 0.1 eV, has 5 peaks, of which the lowest in energy and the most prominent are 0.43 at 4.2 eV, 0.65 at 5.1 eV, 2.1 at 6.0 eV and 2.3 at 7.4 eV.", "The onsets share the error of HSE06's gap. In our tests on crystals other than halides to which it gave 4 to 6 eV, HSE06 missed 14 measured band gaps by 0.4 eV on average, nearly always too narrow, and 28 edges of absorption by as much, either way.", "The remaining notes are on the crystal's structure and ground state.", "Its volume ends 8% smaller than in the measured structure from which it began. The calculation leaves out thermal and zero-point expansion.", "The crystal's relaxation began in space group P-1 with 80 atoms in the primitive cell, and ended within 0.03 Å of a smaller cell in that group."]}, "run_times": {"this_property": ["HSE06 single point with band energies (40 atoms, 12 k-points, bands at 7 k-points): 24 s on 16 vCPUs (AMD EPYC).", "r²SCAN+rVV10 single point with independent-particle optics (40 atoms, 45 k-points, 188 bands, k·p interpolation between the k-points): 45 s on 16 vCPUs (AMD EPYC).", "r²SCAN+rVV10 single point with independent-particle optics (40 atoms, 45 k-points, 1 k-point for the optics, 58 empty bands): 22 s on 16 vCPUs (AMD EPYC).", "Together these used 24 vCPU-minutes."]}}